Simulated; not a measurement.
{"formula": "GdNi(SO4)(OH)3", "space_group": "Pnma", "property": "orbital make-up of the electronic states", "method": {"name": "r²SCAN+U (U = 2.4 eV on Ni), with Löwdin's projections of the states", "program": "our DFT code", "known_error": "In our tests on eleven compounds of Cr to Ni, VASP's U, which acts on other orbitals than our DFT code's, gave the d states 1 to 9 points more of the valence edge, in one made the lowest empty state another band's, and moved the d states' centre up by up to 0.4 eV and the anion's p down by up to 0.6 in the five where those were compared, while another choice of orbitals often changes a share by 10 to 60% of itself."}, "notes": ["Our DFT code projects the states on free atoms' orbitals, made orthogonal by Löwdin's method, and our own script averages over energy, so counts and shares are approximate.", "A shell's centre is the mean energy of the middle 80% of its filled states, over all its element's atoms, and its marks are the means around their 10% and 90% points. Its count includes its share of the bonds, so a formally empty shell has one too.", "What a shell has below the lowest energy that is counted, as in the 2s bands of N, O and F, is left out, so its count can be short.", "r²SCAN puts Gd's filled 4f states about 3 eV too high, and its empty ones too low.", "Energies are from the valence-band top, and states are counted down to −12 eV. A shell may have gaps between its marks, so its centre is a mean and needn't be a level. Weight in a distant band can pull a mark far out, and the centre too.", "The U lowers the filled states of the shell that it acts on and raises the empty ones, so these figures depend on its size.", "The shares of the highest filled and the lowest empty state are means over any states that are degenerate with them. Those within 0.3 eV can differ, since a flatter band nearby can outweigh that state.", "The rest of the states lies in shells that aren't named, such as most elements' outer s, or in no orbital, as between the atoms. Most metals' empty p shells aren't projected on, so their neighbours' counts and shares take in part of that weight.", "The d shell of Gd is wide enough to take in part of the neighbours' states, so its weight in the filled states can be too high.", "These states are calculated without spin–orbit coupling, which would split Gd 4f.", "The remaining notes are on the crystal's structure and ground state.", "In our tests on oxides, the gap in r²SCAN with a U missed measured ones by 0.5 eV on average, and was about as often too wide as too narrow.", "r²SCAN+U can choose the wrong magnetic order, or give one to a crystal that really has none."], "caution": "The crystal's structure or ground state is in some doubt; see the notes after the results.", "structure": {"cell": {"a": 7.069, "b": 7.233, "c": 10.366}, "sites": [["Gd", "4c", 0.2413, 0.25, 0.197], ["Ni", "4a", 0, 0, 0], ["H", "4c", 0.2273, 0.25, 0.9246], ["H", "8d", 0.0225, 0.0514, 0.7638], ["S", "4c", 0.1221, 0.25, 0.5537], ["O", "4c", 0.0547, 0.25, 0.4173], ["O", "4c", 0.1252, 0.25, 0.9875], ["O", "4c", 0.4636, 0.25, 0.8548], ["O", "8d", 0.0457, 0.5638, 0.8094], ["O", "8d", 0.2378, 0.0818, 0.5753]], "relaxed_in": "r²SCAN+U (U = 2.4 eV on Ni)", "starting_structure": "a measured one from the Crystallography Open Database"}, "values": {"filled_shells": {"Gd 5d": {"electrons_per_atom": 1.1, "centre_eV": -3.96, "lower_mark_eV": -7.7, "upper_mark_eV": -1.5}, "Gd 4f": {"electrons_per_atom": 7.1, "centre_eV": -3.12, "lower_mark_eV": -3.4, "upper_mark_eV": -2.6}, "Ni 3d": {"electrons_per_atom": 8.2, "centre_eV": -2.25, "lower_mark_eV": -5.0, "upper_mark_eV": -0.7}, "H 1s": {"electrons_per_atom": 0.3, "centre_eV": -6.08, "lower_mark_eV": -7.3, "upper_mark_eV": -4.3}, "S 3p": {"electrons_per_atom": 1.2, "centre_eV": -7.16, "lower_mark_eV": -7.8, "upper_mark_eV": -4.3}, "O 2p": {"electrons_per_atom": 5.0, "centre_eV": -3.59, "lower_mark_eV": -7.2, "upper_mark_eV": -1.2}}, "shares_within_0.3_eV_of_the_valence_band_top_percent": {"O 2p": 60, "Ni 3d": 34, "Gd 5d": 2, "Gd 4f": 1, "the rest": 4}, "shares_within_0.3_eV_of_the_conduction_band_bottom_percent": {"Gd 4f": 97, "Ni 3d": 1, "O 2p": 1, "Gd 5d": 1, "the rest": 1}, "shares_of_the_highest_filled_state_percent": {"O 2p": 57, "Ni 3d": 38, "Gd 5d": 1, "Gd 4f": 1, "the rest": 4}, "shares_of_the_lowest_empty_state_percent": {"Gd 4f": 99, "the rest": 1}}, "ground_state": {"method": "r²SCAN+U", "program": "our DFT code", "energy_above_hull_meV_per_atom": 0, "magnetic_order": "antiferromagnetic", "kind_of_order_is_decided_in_this_method": false}, "notes_on_the_results": {"notes": ["The remaining notes are on the crystal's structure and ground state.", "The magnetic order is undecided, since the lowest states are too close to rank with confidence.", "In rougher runs, whose k-points may differ, another magnetic order lies only 1.9 meV per Gd or Ni atom above the one that is given, and has a gap in r²SCAN+U that is about 0.4 eV narrower."]}, "run_times": {"this_property": ["Our DFT code, r²SCAN+U single point with density of states (52 atoms, 48 k-points, 384-point k-mesh for the density of states, spin-polarised): 11 min on 16 vCPUs (AMD EPYC)."]}}